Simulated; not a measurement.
{"formula": "NpF5", "space_group": "C2/c", "property": "refractive index and optical absorption", "method": {"name": "r²SCAN+rVV10 by independent particles, moved to HSE06's gap, without excitons, local fields, phonons or spin–orbit coupling", "program": "dft", "known_error": "We have no test on magnets, and in our tests on 54 other crystals with direct gaps over 1.2 eV, it missed the refractive index measured below the gap by 3% on average."}, "notes": ["Spin–orbit coupling, which is left out, splits a partly filled f shell, and may change the gap and this spectrum markedly.", "The onsets share the error of HSE06's gap. We have no test on such magnets, and in our tests on four magnetic dioxides of actinides HSE06 missed the measured gap by 0.3 eV on average.", "The remaining notes are on the crystal's structure and ground state.", "A partly filled 5f shell has several states in r²SCAN, and a calculation can end in one that is up to 0.1 eV per atom above the lowest, with another gap and another ranking of the magnetic orders.", "The ground state's moments on neptunium are the spins alone, without the orbital moments that spin–orbit coupling brings. The real moments on neptunium, and their order, may be quite different, or they may vanish.", "r²SCAN puts the filled 5f levels of neptunium too high and the empty ones too low, so the real gap may be much wider than r²SCAN's, as it was by 1.5 to 2 eV in our tests of three dioxides.", "r²SCAN+rVV10 can choose the wrong magnetic order, or give one to a crystal that really has none."], "caution": "Some of these results are doubtful; see the notes after them.", "structure": {"cell": {"a": 7.574, "b": 6.238, "c": 8.996, "beta": 118.49}, "sites": [["Np", "4a", 0, 0, 0], ["F", "4e", 0, -0.0083, 0.25], ["F", "8f", 0.0959, 0.3035, 0.0313], ["F", "8f", 0.2813, 0.1133, 0.6311]], "relaxed_in": "r²SCAN+rVV10", "starting_structure": "a calculated one from the Alexandria database"}, "values": {"refractive_index_at_long_wavelengths": 1.61, "electronic_permittivity": 2.58, "refractive_index_at_589_nm": 1.62, "refractive_index_at_589_nm_by_polarisation": {"at 7° from c": 1.53, "nearly perpendicular to the bc plane": 1.66, "along b": 1.67}, "birefringence_at_long_wavelengths": 0.133, "birefringence_at_589_nm": 0.136, "abbe_number": 45, "onset_of_direct_absorption_at_1_per_μm_eV": 3.81, "onset_above_band_gap_eV": 0.18, "onset_of_direct_absorption_at_10_per_μm_eV": 6.77, "direct_absorption_at_589_nm_per_μm": 0, "efficiency_of_an_ideal_solar_cell_0.5_μm_thick_by_direct_absorption_percent": 0.3}, "ground_state": {"method": "r²SCAN+rVV10", "program": "dft", "energy_above_hull_meV_per_atom": 43, "magnetic_order": "ferromagnetic", "kind_of_order_is_decided_in_this_method": false}, "notes_on_the_results": {"notes": ["Every transition is moved up by 2.27 eV, which makes the least direct gap 3.63 eV, as in HSE06. That is also its band gap.", "The transition across r²SCAN+rVV10's least direct gap, at Γ, is forbidden or nearly so: its Kane energy 2|p|²/m is under 0.01 eV. No transition at that point up to 3.0 eV higher has a mean Kane energy of 1 eV.", "Some polarisation reaches 1 per μm at 3.77 eV, but from 5.26 to 6.32 eV none does, and only at 6.45 eV do they all. The first polarisation lies at 19° from c and the last along c, 21° apart. In between, the strongest absorption falls back to 0.00 per μm, at 5.48 eV.", "Up to 11 eV, the mean ε₂, smoothed by 0.1 eV, has peaks of 0.17 at 3.9 eV, 0.23 at 4.8 eV and 3.5 at 9.9 eV.", "The shift exceeds the gap that it corrects, so the strength of the absorption near the edge is uncertain. Where that absorption is strong, the index is uncertain too, even at long wavelengths. In a magnet one shift for all transitions is crude, and those within an ion's own shell, which colour many such crystals, are missing. Local fields would lower the index and the absorption most for light polarised perpendicular to its chains. With Np, spin–orbit coupling could lower the edge by anything from almost nothing to about 1.2 eV, and no value from this spectrum is corrected for that. If p, d or f levels of Np form a band edge, spin–orbit coupling mixes them, which can brighten a weak or forbidden transition, though not one that parity forbids, and can shrink the spread between polarisations. r²SCAN+rVV10 misplaces the f levels of Np, so the transitions from or to them are unreliable.", "A weaker band lies below the main absorption, and the onset at 1 per μm may be either's.", "The remaining notes are on the crystal's structure and ground state.", "Another structure of this formula, one from the Materials Project in space group I4/m, lies 20 meV per atom below the crystal.", "The magnetic order is undecided, since the lowest states are too close to rank with confidence.", "The gap depends on the order: in r²SCAN+rVV10 and on the same k-points, another state, with opposed spins and no net moment, has a gap that is 0.06 eV wider."]}, "run_times": {"this_property": ["HSE06 single point with band energies, 2 runs (12 atoms, 48 k-points, bands at 4 k-points, spin-polarised): 3.4 to 8.0 min each on 16 vCPUs (Intel Xeon).", "PBEsol+U single point, 2 runs (12 atoms, 16 k-points, spin-polarised): 9 to 18 s each on 4 vCPUs (Intel Xeon).", "PBEsol+U search for the lowest filling of the orbitals (12 atoms, 16 k-points, spin-polarised, light settings): 39 s on 4 vCPUs (Intel Xeon).", "r²SCAN+rVV10 single point with independent-particle optics, 2 runs (12 atoms, 240 k-points, spin-polarised): 65 s (1 k-point for the optics, 41 empty bands) and 5.7 min (64 empty bands, k·p interpolation between the k-points) on 16 vCPUs (Intel Xeon).", "Together these used 4.9 vCPU-hours."]}}